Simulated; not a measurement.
{"formula": "CoAuS2", "space_group": "R-3m", "property": "Seebeck coefficient against doping and temperature", "of": {"carriers": "electrons"}, "method": {"name": "Boltzmann equation at a constant relaxation time, on HSE06's bands with spin–orbit coupling, as our own script fitted them to its levels and r²SCAN's", "program": "The DFT code and BoltzTraP2 26.3.1", "known_error": "In our tests on 16 doped crystals with gaps under 1 eV in r²SCAN, it missed 66 measured coefficients by 20 μV/K in the median, and nine in ten by under 70."}, "notes": ["Each mass is that of one parabolic band with as many electrons and the same conductivity or Seebeck coefficient.", "The values without an axis are for grains of all orientations side by side.", "While one sign of carrier conducts, the coefficient depends on how the relaxation time changes with energy, and not on its length. The second set of values has scattering in proportion to the density of states, which in doped crystals missed measurements by more, nearly always falling short, and sometimes had the wrong sign.", "Doping only moves the Fermi level in the static crystal's bands, which is crude at 10²¹ per cm³. Phonon drag and polarons are left out, and whether the crystal can be so doped or so heated isn't calculated.", "The remaining notes are on the crystal's structure and ground state.", "With spin–orbit coupling a gap in r²SCAN is usually too narrow, so it needn't be nearer the real one than the gap without."], "caution": "Some of these results are doubtful; see the notes after them.", "values": {"net_doping_per_cm3": [1e+18, 1e+19, 1e+20, 1e+21], "seebeck_coefficient_microvolt_per_K": {"300 K": [-587, -390, -200, -77], "600 K": [-692, -494, -301, -140], "900 K": [-746, -560, -364, -185]}, "seebeck_coefficient_with_scattering_by_density_of_states_microvolt_per_K": {"300 K": [-541, -344, -155, -18], "600 K": [-623, -425, -230, -71], "900 K": [-621, -483, -288, -119]}, "seebeck_coefficient_by_axis_microvolt_per_K": {"a": {"300 K": [-587, -390, -201, -83], "600 K": [-699, -501, -308, -148], "900 K": [-754, -569, -373, -193]}, "c": {"300 K": [-587, -389, -199, -69], "600 K": [-685, -487, -292, -129], "900 K": [-736, -549, -353, -174]}}, "conductivity_over_relaxation_time_1e18_per_ohm_m_s": {"300 K": [0.051, 0.51, 5.1, 47], "600 K": [0.048, 0.48, 4.8, 45], "900 K": [0.046, 0.45, 4.5, 43]}, "conductivity_over_relaxation_time_by_axis_1e18_per_ohm_m_s": {"a": {"300 K": [0.041, 0.41, 4.1, 39], "600 K": [0.04, 0.4, 4.0, 39], "900 K": [0.039, 0.39, 3.9, 38]}, "c": {"300 K": [0.07, 0.7, 7.0, 62], "600 K": [0.065, 0.65, 6.4, 57], "900 K": [0.059, 0.58, 5.8, 52]}}, "undoped_seebeck_coefficient_microvolt_per_K": {"600 K": -166, "900 K": -138}, "undoped_seebeck_coefficient_with_scattering_by_density_of_states_microvolt_per_K": {"600 K": 706, "900 K": 468}, "undoped_seebeck_coefficient_by_axis_microvolt_per_K": {"a": {"600 K": -112, "900 K": -107}, "c": {"600 K": -241, "900 K": -184}}, "undoped_conductivity_over_relaxation_time_1e18_per_ohm_m_s": {"600 K": 8e-05, "900 K": 0.0073}, "undoped_conductivity_over_relaxation_time_by_axis_1e18_per_ohm_m_s": {"a": {"600 K": 6.9e-05, "900 K": 0.0065}, "c": {"600 K": 0.0001, "900 K": 0.009}}, "undoped_carriers_of_each_sign_per_cm3": {"600 K": 890000000000000.0, "900 K": 8.7e+16}, "fermi_level_above_the_conduction_band_bottom_eV": {"300 K": [-0.11, -0.05, 0.02, 0.16], "600 K": [-0.28, -0.16, -0.04, 0.13], "900 K": [-0.48, -0.3, -0.12, 0.1]}, "conductivity_mass_in_electron_masses": {"300 K": [0.56, 0.56, 0.56, 0.6], "600 K": [0.58, 0.58, 0.59, 0.63], "900 K": [0.62, 0.62, 0.63, 0.66]}, "seebeck_mass_in_electron_masses": {"300 K": [2.1, 2.1, 2.1, 2.7], "600 K": [2.3, 2.3, 2.4, 2.8], "900 K": [2.6, 2.6, 2.6, 2.8]}, "highest_power_factor_over_relaxation_time_1e10_W_per_m_K2_s": {"300 K": 28, "600 K": 88, "900 K": 150}, "doping_at_that_power_factor_per_cm3": {"300 K": 1e+21, "600 K": 1e+21, "900 K": 1e+21}, "seebeck_coefficient_at_that_power_factor_microvolt_per_K": {"300 K": -77, "600 K": -140, "900 K": -185}, "with_a_coefficient_of_at_least_100_microvolt_per_K": {"highest_power_factor_over_relaxation_time_1e10_W_per_m_K2_s": {"300 K": 24}, "doping_at_that_power_factor_per_cm3": {"300 K": 5e+20}, "seebeck_coefficient_at_that_power_factor_microvolt_per_K": {"300 K": -100}}, "gap_of_these_bands_eV": 1.19}, "structure": {"cell": {"a": 3.358, "c": 20.705}, "sites": [["Co", "3a", 0, 0, 0], ["Au", "3b", 0, 0, 0.5], ["S", "6c", 0, 0, 0.3883]], "relaxed_in": "r²SCAN", "starting_structure": "a calculated one from the Open Quantum Materials Database"}, "ground_state": {"method": "r²SCAN", "program": "dft", "energy_above_hull_meV_per_atom": 0, "magnetic_order": "none"}, "notes_on_the_results": {"notes": ["The bands are r²SCAN's, corrected by a fit to HSE06's own levels at 62 k-points. Near the edges the fit misses a point that is left out of it by about 5 meV, on average.", "The bands have a gap of 1.19 eV, against a gap of 0.47 eV in r²SCAN with spin–orbit coupling.", "Within 0.3 eV of their bottom, the conduction bands have minima at a point near k = (0, 0.33, 0.9) (6 valleys) and at a point near k = (0.25, 0.25, 0) (6 valleys, 0.17 eV higher). Here k is in the reciprocal axes of the conventional cell. Valleys with a barrier of under 15 meV between them count as one. Where two bands cross, the interpolation can make the crossing look like a valley.", "The sums count the calculated bands' states within 1.2 eV of the band edges, with BoltzTraP2's limit on the Fermi function's argument (fd._FD_XMAX) set to 60. For the second set, our script finds the mean squared velocity at each energy in bins of 0.005 meV, on up to eight randomly shifted k-meshes.", "BoltzTraP2 interpolated the bands from 440 k-points that symmetry leaves distinct, and misses further points near the edges by about 1 meV. As a check, the sums were repeated with those further points in the interpolation, with other random shifts. That changes the given tables of Seebeck coefficients and conductivities by 1% or less, with a coefficient's size taken as at least 86 μV/K and at most 500.", "The undoped crystal's own electrons and holes change the coefficient by 10 μV/K or more up to 10¹⁸ per cm³ at 900 K, and the second set's often at heavier doping and lower temperature too. Those values hang on the gap, and on giving electrons and holes the same relaxation time.", "The undoped values hang on the gap, and the coefficient above all on the assumption that electrons and holes have the same relaxation time. At 600 and 900 K the two sets disagree even in its sign, so the bands alone don't settle it. At 600 and 900 K they hold only for a perfect crystal, since a real one's defects can outnumber so few carriers. At 300 K so few carriers cross the gap that they aren't given.", "The highest power factor is sought among the dopings of 10¹⁷ to 10²¹ per cm³ that give the coefficient the carriers' own sign, and leave the Fermi level within 0.5 eV of the gap. At 300, 600 and 900 K it is still rising at one of those limits. At 300 K its coefficient is under 100 μV/K in size, so the carriers' own conduction of heat would leave a poor thermoelectric.", "The remaining notes are on the crystal's structure and ground state.", "At its size, the gap in r²SCAN is typically 20 to 40% too narrow, by our tests, and can be under half the real one."]}, "run_times": {"this_property": ["r²SCAN+SOC single point with band energies, 4 runs (4 atoms, 338 k-points): from 7 s (bands at 31 k-points) to 27 s (bands at 80 k-points) on 4 vCPUs, summing to 69 s.", "r²SCAN+SOC single point with band energies, 2 runs (4 atoms, 338 k-points): 12 s (bands at 133 k-points) and 22 s (bands at 230 k-points) on 16 vCPUs (Intel Xeon).", "Gaussian-process model of a hybrid's correction to the bands, 3 runs: 2 s each on 4 vCPUs (AMD EPYC), summing to 6 s.", "HSE06+SOC single point with band energies, 2 runs (4 atoms, 100 k-points, light settings): 41 s (bands at 20 k-points) and 62 s (bands at 28 k-points) on 16 vCPUs (Intel Xeon).", "BoltzTraP2, band interpolation and Boltzmann transport, 2 runs (4 atoms, 4 bands): 15 s (440 irreducible k-points) and 15 s (480 irreducible k-points) on 4 vCPUs (Intel Xeon).", "BoltzTraP2, band interpolation and search for valleys (4 atoms, 4 bands, 440 irreducible k-points): 7 s on 4 vCPUs (AMD EPYC).", "Together these used 44 vCPU-minutes."]}}